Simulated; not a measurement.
{"formula": "(ClF2)(AsF6)", "space_group": "C2/c", "property": "band gap", "method": {"name": "HSE06, without phonons or spin–orbit coupling, but for the values that name the coupling", "program": "dft", "known_error": "In our tests on crystals of molecules or rare-gas atoms, HSE06's gap was 2 to 4.6 eV narrower than our G₀W₀'s and 3.8 narrower than one measured band gap, though 0.3 above one edge of absorption."}, "notes": ["HSE06's band edges were sought on its k-mesh, at points where the ground state's bands lie at or near their edges, and where its own levels pointed to a narrower gap. So a place that symmetry doesn't fix is usually taken from those bands, and is only rough.", "Coordinates of k are in the reciprocal axes of the conventional cell."], "values": {"band_gap_eV": 5.71, "gap_type": "indirect", "valence_top_at": "near k = (0, 0.3, 0)", "conduction_bottom_at": "near k = (0.54, 0, −0.75)", "least_direct_gap_eV": 5.77, "least_direct_gap_at": "Γ", "band_gap_with_spin_orbit_eV": 5.71}, "structure": {"cell": {"a": 8.063, "b": 7.701, "c": 9.719, "beta": 113.72}, "sites": [["As", "4a", 0, 0, 0], ["Cl", "4e", 0, 0.3474, 0.25], ["F", "8f", 0.0783, 0.1616, 0.6325], ["F", "8f", 0.071, 0.4858, 0.1658], ["F", "8f", 0.1178, 0.1573, 0.1398], ["F", "8f", 0.19, 0.025, 0.4618]], "relaxed_in": "r²SCAN+rVV10", "starting_structure": "a calculated one from the Materials Project"}, "ground_state": {"method": "r²SCAN+rVV10", "program": "dft", "energy_above_hull_meV_per_atom": 0, "band_gap_eV": 4.07, "magnetic_order": "none"}, "notes_on_the_results": {"notes": ["Spin–orbit coupling doesn't change the gap in r²SCAN on this structure, and so is taken not to change HSE06's."]}, "run_times": {"this_property": ["HSE06 single point with band energies (20 atoms, 30 k-points, bands at 7 k-points): 22 s on 16 vCPUs (AMD EPYC).", "r²SCAN single point (20 atoms, 36 k-points): 10 s on 4 vCPUs (AMD EPYC).", "r²SCAN single point (20 atoms, 144 k-points): 8 s on 16 vCPUs (AMD EPYC).", "r²SCAN single point with band energies, 2 runs (20 atoms, 36 k-points): 7 s (bands at 36 k-points) and 11 s (bands at 106 k-points) on 16 vCPUs (AMD EPYC).", "r²SCAN single point with band energies (20 atoms, 36 k-points, bands at 15 k-points): 13 s on 4 vCPUs (AMD EPYC).", "r²SCAN+SOC single point with band energies (20 atoms, 36 k-points, with a search for the band edges over many further k-points): 17 s on 16 vCPUs (AMD EPYC).", "Together these used 19 vCPU-minutes.", "Of these, the runs added for a study of the band edges with spin–orbit coupling (methods run: r²SCAN, r²SCAN+SOC) used 13 vCPU-minutes.", "A calculation may also rest on runs that weren't added for it."]}}